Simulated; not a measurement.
{"formula": "FeSeS", "space_group": "Pmn2_1", "property": "infrared spectrum", "method": {"name": "r²SCAN, from the harmonic vibrations at Γ and the Born charges", "program": "dft", "known_error": "In our tests of r²SCAN on 200 measured infrared and Raman lines of 41 crystals, half of the frequencies were within 1.6% and nine in ten within 7%, soft ones worst, but no intensity was compared with a measurement."}, "notes": ["By symmetry, the optical modes are 3A2, seen in Raman spectra alone; and 5A1 + 2B1 + 5B2, seen in both Raman and infrared spectra.", "Only a few kinds of bond are examined in naming a mode's motion, so it may also stretch others.", "The lines are at their harmonic, transverse frequencies. Stability away from Γ wasn't calculated. Intensities are areas, averaged over directions and for a mole of the formula as it's written. A relative one has the largest as 100, and is null where symmetry forbids the line. Brackets give the direction of the field that is absorbed. Only the main shares of the kinetic energy are given."], "caution": "Some of these results are doubtful; see the notes after them.", "structure": {"cell": {"a": 3.482, "b": 5.588, "c": 4.611}, "sites": [["Fe", "2a", 0, 0.2378, 0], ["Se", "2a", 0, 0.6264, 0.201], ["S", "2a", 0, 0.8806, 0.785]], "relaxed_in": "r²SCAN", "starting_structure": "a calculated one from the Open Quantum Materials Database"}, "values": {"infrared_active_lines": 12, "strongest_line_cm-1": 405, "its_intensity_km_per_mol": 263, "total_intensity_km_per_mol": 1289, "highest_polar_longitudinal_frequency_cm-1": 434, "lines": [{"frequency_cm-1": 165, "symmetry": "A2", "relative_intensity": null, "raman_active": true, "kinetic_energy": "Se 62%, Fe 36%"}, {"frequency_cm-1": 202, "symmetry": "B2 (∥ b)", "relative_intensity": 4, "raman_active": true, "kinetic_energy": "Se 75%, Fe 15%"}, {"frequency_cm-1": 216, "symmetry": "A1 (∥ c)", "relative_intensity": 7, "raman_active": true, "kinetic_energy": "Se 92%"}, {"frequency_cm-1": 248, "symmetry": "B1 (∥ a)", "relative_intensity": 4, "raman_active": true, "kinetic_energy": "Se 48%, S 40%", "motion": "stretches Fe–Se"}, {"frequency_cm-1": 252, "symmetry": "A2", "relative_intensity": null, "raman_active": true, "kinetic_energy": "Fe 45%, Se 34%, S 22%", "motion": "stretches Fe–Se"}, {"frequency_cm-1": 262, "symmetry": "A1 (∥ c)", "relative_intensity": 34, "raman_active": true, "kinetic_energy": "Se 53%, Fe 39%", "motion": "stretches Fe–Se"}, {"frequency_cm-1": 269, "symmetry": "B2 (∥ b)", "relative_intensity": 33, "raman_active": true, "kinetic_energy": "Fe 79%, Se 20%", "motion": "stretches Fe–Se"}, {"frequency_cm-1": 282, "symmetry": "A1 (∥ c)", "relative_intensity": 4, "raman_active": true, "kinetic_energy": "Fe 69%, S 24%", "motion": "stretches Fe–Se and Fe–S"}, {"frequency_cm-1": 302, "symmetry": "B2 (∥ b)", "relative_intensity": 25, "raman_active": true, "kinetic_energy": "Se 47%, Fe 41%", "motion": "stretches Fe–Se"}, {"frequency_cm-1": 326, "symmetry": "A2", "relative_intensity": null, "raman_active": true, "kinetic_energy": "S 77%, Fe 19%", "motion": "stretches Fe–S"}, {"frequency_cm-1": 345, "symmetry": "A1 (∥ c)", "relative_intensity": 83, "raman_active": true, "kinetic_energy": "S 62%, Fe 37%"}, {"frequency_cm-1": 363, "symmetry": "A1 (∥ c)", "relative_intensity": 50, "raman_active": true, "kinetic_energy": "S 83%, Fe 17%", "motion": "stretches Fe–S"}, {"frequency_cm-1": 364, "symmetry": "B1 (∥ a)", "relative_intensity": 89, "raman_active": true, "kinetic_energy": "Fe 55%, S 40%", "motion": "stretches Fe–S"}, {"frequency_cm-1": 366, "symmetry": "B2 (∥ b)", "relative_intensity": 57, "raman_active": true, "kinetic_energy": "S 80%"}, {"frequency_cm-1": 405, "symmetry": "B2 (∥ b)", "relative_intensity": 100, "raman_active": true, "kinetic_energy": "S 77%, Fe 21%", "motion": "stretches Fe–S"}]}, "ground_state": {"method": "r²SCAN", "program": "dft", "energy_above_hull_meV_per_atom": 32, "magnetic_order": "none"}, "notes_on_the_results": {"notes": ["The second strongest line, at 364 cm⁻¹, is 89% as strong as the strongest, so a small error could make them change places.", "The Born charges, as means over directions and each element's atoms, are −3.81 for Fe, 1.90 for Se and 1.91 for S. A line's dipole needn't follow from the mean Born charges, since their principal values run from −4.79 to −2.97 for Fe, from 1.57 to 2.55 for Se and from 1.40 to 2.60 for S.", "The remaining notes are on the crystal's structure and ground state.", "Another structure of this formula, one from Alexandria in space group P2_1/c, lies 5 meV per atom below the crystal.", "At its size, the gap in r²SCAN is typically 20 to 40% too narrow, by our tests, and can be under half the real one."]}, "run_times": {"this_property": ["r²SCAN DFPT Γ-point phonons, permittivity and Born charges with their ground state (6 atoms, 240 k-points, further k-points of its own for the field's response): 18 s on 16 vCPUs (AMD EPYC)."]}}